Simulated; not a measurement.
{"formula": "La4Ga2O9", "space_group": "P2_1/c", "property": "Seebeck coefficient against doping and temperature", "of": {"carriers": "electrons"}, "method": {"name": "Boltzmann equation at a constant relaxation time, on r²SCAN's bands with spin–orbit coupling", "program": "The DFT code and BoltzTraP2 26.3.1", "known_error": "In our only tests with gaps over 1 eV in r²SCAN, on three oxides and TiCoSb, whose gaps reach 2.2 eV, it fell short of all 14 measured coefficients, typically by a third. Our checks add no k-points between the lines that a note describes, so a value can occasionally be off by several times what they show, above all where many bands cross near an edge, as in a supercell."}, "notes": ["Each mass is that of one parabolic band with as many electrons and the same conductivity or Seebeck coefficient.", "The values without an axis are for grains of all orientations side by side. In so low a symmetry the axes are the conductivity's principal ones, which are found anew at each doping and temperature.", "While one sign of carrier conducts, the coefficient depends on how the relaxation time changes with energy, and not on its length. The second set of values has scattering in proportion to the density of states, which in doped crystals missed measurements by more, nearly always falling short, and sometimes had the wrong sign.", "The highest power factor is sought among the dopings of 10¹⁷ to 10²¹ per cm³ that give the coefficient the carriers' own sign, and leave the Fermi level within 0.5 eV of the gap.", "Doping only moves the Fermi level in the static crystal's bands, which is crude at 10²¹ per cm³. Phonon drag and polarons are left out, and whether the crystal can be so doped or so heated isn't calculated.", "The remaining notes are on the crystal's structure and ground state.", "The gap in r²SCAN is typically 20 to 30% too narrow, by our tests."], "caution": "Some of these results are doubtful; see the notes after them.", "values": {"net_doping_per_cm3": [1e+18, 1e+19, 1e+20, 1e+21], "seebeck_coefficient_microvolt_per_K": {"300 K": [-416, -224, -76, null], "600 K": [-508, -312, -136, null], "900 K": [-561, -364, -177, -27]}, "seebeck_coefficient_with_scattering_by_density_of_states_microvolt_per_K": {"300 K": [-369, -181, -46, null], "600 K": [-456, -261, -92, null], "900 K": [-506, -310, -126, 23]}, "seebeck_coefficient_by_axis_microvolt_per_K": {"best conducting": {"300 K": [-416, -225, -76, null], "600 K": [-508, -312, -135, null], "900 K": [-561, -364, -178, -34]}, "second": {"300 K": [-416, -225, -76, null], "600 K": [-508, -312, -136, null], "900 K": [-562, -365, -178, -31]}, "third": {"300 K": [-416, -224, -77, null], "600 K": [-508, -312, -137, null], "900 K": [-559, -362, -174, -12]}}, "conductivity_over_relaxation_time_1e18_per_ohm_m_s": {"300 K": [0.049, 0.49, 4.5, null], "600 K": [0.047, 0.46, 4.4, null], "900 K": [0.043, 0.43, 4.1, 24]}, "conductivity_over_relaxation_time_by_axis_1e18_per_ohm_m_s": {"best conducting": {"300 K": [0.05, 0.5, 4.6, null], "600 K": [0.047, 0.47, 4.4, null], "900 K": [0.044, 0.44, 4.2, 26]}, "second": {"300 K": [0.049, 0.49, 4.6, null], "600 K": [0.047, 0.46, 4.4, null], "900 K": [0.044, 0.43, 4.1, 25]}, "third": {"300 K": [0.049, 0.49, 4.4, null], "600 K": [0.046, 0.46, 4.3, null], "900 K": [0.043, 0.43, 4.0, 19]}}, "fermi_level_above_the_conduction_band_bottom_eV": {"300 K": [-0.06, 0.01, 0.13, null], "600 K": [-0.18, -0.05, 0.11, null], "900 K": [-0.32, -0.13, 0.08, 0.48]}, "conductivity_mass_in_electron_masses": {"300 K": [0.57, 0.57, 0.62, null], "600 K": [0.6, 0.61, 0.64, null], "900 K": [0.65, 0.65, 0.69, 1.2]}, "seebeck_mass_in_electron_masses": {"300 K": [0.55, 0.55, 0.57, null], "600 K": [0.56, 0.56, 0.57, null], "900 K": [0.56, 0.56, 0.56, 0.3]}, "highest_power_factor_over_relaxation_time_1e10_W_per_m_K2_s": {"300 K": 3.0, "600 K": 8.1, "900 K": 13}, "doping_at_that_power_factor_per_cm3": {"300 K": 3e+19, "600 K": 1e+20, "900 K": 1e+20}, "seebeck_coefficient_at_that_power_factor_microvolt_per_K": {"300 K": -137, "600 K": -138, "900 K": -154}, "gap_of_these_bands_eV": 4.33}, "structure": {"cell": {"a": 7.985, "b": 11.212, "c": 11.615, "beta": 109.49}, "sites": [["La", "4e", 0.0222, 0.0982, 0.2867], ["La", "4e", 0.1665, 0.6233, 0.5734], ["La", "4e", 0.336, 0.1242, 0.915], ["La", "4e", 0.4745, 0.5847, 0.1915], ["Ga", "4e", 0.1537, 0.1894, 0.6185], ["Ga", "4e", 0.2787, 0.6922, 0.8704], ["O", "4e", 0.0707, 0.0094, 0.8992], ["O", "4e", 0.0659, 0.7479, 0.883], ["O", "4e", 0.1369, 0.2281, 0.4626], ["O", "4e", 0.2039, 0.037, 0.6776], ["O", "4e", 0.2675, 0.7194, 0.2333], ["O", "4e", 0.2769, 0.5365, 0.8237], ["O", "4e", 0.285, 0.2182, 0.2487], ["O", "4e", 0.4246, 0.0017, 0.105], ["O", "4e", 0.4234, 0.7329, 0.0222]], "relaxed_in": "r²SCAN", "starting_structure": "a measured one from the Crystallography Open Database"}, "ground_state": {"method": "r²SCAN", "program": "dft", "energy_above_hull_meV_per_atom": 0, "magnetic_order": "none"}, "notes_on_the_results": {"notes": ["The bands have a gap of 4.33 eV, against a gap of 4.34 eV without spin–orbit coupling. r²SCAN puts empty f bands too low and filled ones too high, so these results would be unreliable if the narrow f bands of La lay near a band edge, which this calculation doesn't tell.", "Within 0.3 eV of their bottom, the conduction bands have minima at Γ (one valley).", "The sums count the calculated bands' states within 1.2 eV of the band edges, with BoltzTraP2's limit on the Fermi function's argument (fd._FD_XMAX) set to 60. For the second set, our script finds the mean squared velocity at each energy in bins of 0.005 meV, on up to eight randomly shifted k-meshes.", "BoltzTraP2 interpolated the bands from 333 k-points that symmetry leaves distinct, and misses further points near the edges by about 3 meV. The crystal's lattice planes lie up to 11.2 Å apart, so each k-point near a band edge was put on a line of 16 across the zone, at right angles to those planes. As a check, the sums were repeated with lines of half as many, and with a Fourier series that is smoother from one line to the next, each time with other random shifts. That changes the given tables of Seebeck coefficients and conductivities by 5% or less, with a coefficient's size taken as at least 86 μV/K and at most 500.", "A null Seebeck coefficient at one doping is where the Fermi level would lie over 0.5 eV beyond the gap, which wasn't calculated."]}, "run_times": {"this_property": ["r²SCAN+SOC single point with band energies, 3 runs (60 atoms, 12 k-points): from 78 s (bands at 5 k-points) to 3.7 min (bands at 39 k-points) on 16 vCPUs (AMD EPYC), summing to 7.4 min.", "r²SCAN+SOC single point with band energies, 5 runs (60 atoms, 12 k-points): from 6.0 min to 24 min (both of those: bands at 67 k-points) on 16 vCPUs (Intel Xeon), summing to 70 min.", "BoltzTraP2, band interpolation and Boltzmann transport, 3 runs (60 atoms, 68 bands): from 33 s (183 irreducible k-points) to 54 s (333 irreducible k-points) on 4 vCPUs (AMD EPYC), summing to 2.3 min.", "BoltzTraP2, band interpolation and search for valleys (60 atoms, 68 bands, 70 irreducible k-points): 4 s on 4 vCPUs (AMD EPYC).", "Together these used 21 vCPU-hours."]}}